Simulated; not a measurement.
{"step": "CH3OH* → CH2OH* + H*", "face": "Mo(110)", "about": "Part of a network of reactions for the thermal atomic layer deposition of Mo on itself. The slab was cut from the crystal at rev-vdW-DF2's lattice (a = 3.149 Å), and is 6.7 Å thick, with its lowest 50% of atoms held. In rev-vdW-DF2's tests of this slab with Cl, CO and an adatom, a finer k-mesh than the energies' moved an energy of adsorption by up to 0.03 eV (1.5%), a wider cell (where the site was the same) by 0.02 eV (0.8%), and more held layers by 0.02 eV (0.9%), where the percentages are of those energies' mean size. ", "method": "Plane-wave PAW DFT in our DFT code. rev-vdW-DF2 made the structures and vibrations, from starts that learned potentials proposed, and r²SCAN+rVV10, optB88-vdW and RPBE are single points on those structures. optB88-vdW is close kin to rev-vdW-DF2, so their agreement shows little, and RPBE has no dispersion, so it binds large fragments too weakly. A star marks what is adsorbed. Each fragment is alone in its cell on a clean face, where a film that grows is crowded and rough. Energies are electronic, with no zero-point energy unless they say so. The slab is Mo64, with its lowest 32 atoms held, in a cell of 1.12 nm² by 25 Å, with a dipole correction. Its k-mesh is 2×2 shifted for structures and 3×3 for energies, which are extrapolated from a Gaussian smearing of 0.2 eV. Each energy had a search for lower electronic states. rev-vdW-DF2's also tested for a magnet, and the other methods have spin only where it found one. Wavenumbers are with the slab held still, so by the reduced mass the stretch of a bond to one of its atoms is too low, by up to about half where that atom is much the lighter. Reactants and products are each at their lowest found, and apart, from runs that aren't among those timed here. Free molecules and solids were relaxed in rev-vdW-DF2 too, in cells and meshes of their own, and each method has one cutoff for them and the slab. Atoms count as bonded within 1.22 times the sum of their covalent radii plus 0.1 Å, and hollows of different stacking aren't told apart.", "search": "The learned potential PET-MAD began 18 scans and 40 guesses with the bonds half made, and refined the lowest, which it also tried at 24 other places. Another learned potential climbed from 32 copies of the lowest tops. DFT tried 3 of the lowest paths, and a lower one may exist. Moves between sites and conformers are taken to be faster than the step. One calculator jumped between all these structures, which is the likely cause of any warning on its trajectory's energy.", "known_errors": ["Against 15 barriers of small molecules on Ru, Rh, Ir and NiAl, derived from measurements (three are those of functionals that match molecular beams, one of them RPBE), the mean absolute error was 0.41 eV (46% of the mean size) in rev-vdW-DF2, 0.50 (55%) in r²SCAN+rVV10, 0.35 (39%) in optB88-vdW and 0.16 (18%) in RPBE. On average rev-vdW-DF2 put the 7 from the gas 0.56 eV (77%) too low, the 5 splittings on the surface 0.29 eV (31%) too low and the 3 recombinations 0.28 eV (22%) too high. In rev-vdW-DF2, 29 differences between them of over 0.2 eV (0.87 on average) were 58% off, and 86% had the right sign. So rev-vdW-DF2 missed our pass mark (0.2 eV and 25%, with differences under 50% off and 85% right in sign). RPBE met it. Trends between faces are barely tested. No measured case had a halogen, a precursor or a large ligand, or was on Mo or a silicide.", "A random 162 steps were searched again on PET-MAD alone, about three times as hard and from another seed. In rev-vdW-DF2 its top was over 0.1 eV lower (about 14% of a typical barrier) in 24, and that much higher in 11. Only 10 of the lower ones were converged saddles that lead to the products, and those were at most 0.5 eV lower.", "As a test of the program alone, VASP made r²SCAN+rVV10 single points on the same structures for 1099 steps of smaller fragments without spin. Its barriers differed from our DFT code's by a mean 0.004 eV (0.6% of their mean size), and by at most 0.03."], "outcome": "The top is a saddle that was converged on DFT's forces, with a negative curvature along its mode. DFT relaxations from its two sides gave the structures before and after it. Those could stop at 0.05 eV/Å, so either may be a shelf and no true minimum.", "top_above_the_reactants_eV": {"rev-vdW-DF2": 0.69, "r²SCAN+rVV10": 0.72, "optB88-vdW": 0.78, "RPBE": 0.91, "range": "0.22 eV, 28% of their mean size (0.09 eV without RPBE)"}, "top_above_the_free_molecule_eV": {"rev-vdW-DF2": -0.15, "r²SCAN+rVV10": -0.25, "optB88-vdW": -0.09, "RPBE": 0.63, "range": "0.88 eV, 314% of their mean size (0.16 eV without RPBE)", "signs": "differ, but only by RPBE's"}, "reaction_energy_eV": {"rev-vdW-DF2": -0.56, "r²SCAN+rVV10": -0.66, "optB88-vdW": -0.47, "RPBE": -0.26, "range": "0.40 eV, 82% of their mean size (0.19 eV without RPBE)", "signs": "agree"}, "rates": {"about": "By transition-state theory, at kT/h over the highest in free energy of the top and the two sides, with no tunnelling, diffusion or count of equivalent paths. Where two fragments meet, a constant is per site, and is to be multiplied by both coverages. The adsorbate's atoms vibrate harmonically on a rigid slab, with imaginary modes and those under 50 cm⁻¹ raised to that, which understates the entropy of what is loosely bound.", "°C": [200, 300, 400], "forward": {"rev-vdW-DF2_zero_point_change_to_the_top_eV": -0.17, "rev-vdW-DF2_prefactor_over_the_top_at_300_°C_per_s": "5.5e+11", "log10_rate_constant_per_s": {"rev-vdW-DF2": [6.2, 7.2, 7.9], "r²SCAN+rVV10": [6.0, 7.0, 7.7], "optB88-vdW": [5.3, 6.4, 7.3], "RPBE": [3.9, 5.3, 6.3], "range": [2.3, 1.9, 1.6], "range_without_RPBE": [0.9, 0.8, 0.6]}}, "backward": {"rev-vdW-DF2_zero_point_change_to_the_top_eV": 0.01, "rev-vdW-DF2_prefactor_over_the_top_at_300_°C_per_s": "1.3e+13", "log10_rate_constant_per_s": {"rev-vdW-DF2": [-0.4, 2.0, 3.7], "r²SCAN+rVV10": [-1.7, 0.9, 2.7], "optB88-vdW": [-0.3, 2.0, 3.7], "RPBE": [0.5, 2.7, 4.3], "range": [2.2, 1.8, 1.6], "range_without_RPBE": [1.4, 1.1, 1.0]}}, "from_the_gas": {"about": "Of an ideal gas that is trapped at every collision, and then either leaves or takes this step, on 15 sites a nm².", "collisions_per_site_and_s_at_10_Pa": [14000.0, 13000.0, 12000.0], "log10_chance_per_collision": {"rev-vdW-DF2": [-1.5, -1.9, -2.1], "r²SCAN+rVV10": [-0.6, -1.0, -1.4], "optB88-vdW": [-2.1, -2.4, -2.5], "RPBE": [-9.8, -8.7, -7.9], "range": [9.2, 7.7, 6.5], "range_without_RPBE": [1.5, 1.4, 1.1]}}}, "in_rev-vdW-DF2": {"apart": {"CH3OH*": "O to 1 Mo", "CH2OH*": "C to 2 Mo; O to 1 Mo", "H*": "H to 3 Mo"}, "along_the_path": {"before": {"eV_against_the_top_on_the_structures_mesh": -0.67, "parting_C1–H4_Å": 1.1, "bonded": "O to 1 Mo"}, "top": {"eV_against_the_top_on_the_structures_mesh": 0.0, "parting_C1–H4_Å": 1.48, "bonded": "C to 1 Mo; H to 1 Mo; O to 1 Mo"}, "after": {"eV_against_the_top_on_the_structures_mesh": -1.32, "parting_C1–H4_Å": 2.84, "bonded": "C to 2 Mo; H to 1 Mo; H to 3 Mo; O to 1 Mo"}}, "at_the_top": {"bonds_to_the_slab_Å": {"C1–Mo(s)": [2.4], "H4–Mo(s)": [1.84], "O5–Mo(s)": [2.26]}, "own_bonds_Å": {"C1–H2": 1.1, "C1–H3": 1.1, "C1–O5": 1.45, "O5–H6": 0.98}, "bader_charge_e": -0.36, "bader_charges_e": {"C1": 0.2, "H2": 0.06, "H3": 0.04, "H4": -0.14, "O5": -1.09, "H6": 0.56}, "work_function_eV": {"clean": 4.84, "with_it": 4.3}, "d_band_centre_of_the_bonded_atoms_when_clean_eV": -0.21, "largest_move_of_a_slab_atom_Å": 0.12, "wavenumbers_cm-1": "1091i 118 149 169 282 344 431 591 704 888 1034 1136 1264 1378 1633 2942 3010 3504", "structure_Å": "C1 0.00 0.00 2.36; H2 0.89 0.62 2.53; H3 -0.68 0.11 3.22; H4 -1.16 0.14 1.46; O5 0.44 -1.38 2.26; H6 -0.26 -1.99 2.55; Mo(s) -0.11 0.75 0.08; Mo(s) 0.90 -1.86 0.10"}}, "notes": ["No barrier was sought between the gas and its adsorbed state."], "run_times": ["a search for a fragment's poses with the learned potential PET-MAD (70 atoms): 112 s on 16 vCPUs (AMD EPYC).", "a search for a step's saddles with the learned potential PET-MAD (70 atoms): 476 s on 16 vCPUs (AMD EPYC).", "rev-vdW-DF2 search for a saddle and its ends in our DFT code, with the learned potential PET-MAD choosing the steps (70 atoms): 860 s on 16 vCPUs (AMD EPYC).", "rev-vdW-DF2 relaxation of a slab in our DFT code (64 atoms): 29 s on 16 vCPUs (AMD EPYC).", "rev-vdW-DF2 single point on a slab in our DFT code, with a search for lower electronic states, 3 runs (64 to 70 atoms): 20 to 281 s each on 16 vCPUs (AMD EPYC).", "r²SCAN+rVV10 single point on a slab in our DFT code, with a search for lower electronic states, 2 runs (64 to 70 atoms): 131 to 166 s each on 16 vCPUs (AMD EPYC).", "optB88-vdW single point on a slab in our DFT code, with a search for lower electronic states, 2 runs (64 to 70 atoms): 41 to 71 s each on 16 vCPUs (AMD EPYC).", "RPBE single point on a slab in our DFT code, with a search for lower electronic states, 2 runs (64 to 70 atoms): 45 to 46 s each on 16 vCPUs (AMD EPYC).", "searches for saddles and their ends with a learned potential, and not DFT (70 atoms): 19 s on one shared H100.", "rev-vdW-DF2 force constants of an adsorbate by finite differences in our DFT code (70 atoms): 494 s on 16 vCPUs (AMD EPYC)."]}